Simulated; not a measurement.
{"formula": "In2O3", "space_group": "Ia-3", "property": "point defect", "of": {"defect": "Si on O's site"}, "method": {"name": "r²SCAN supercell at one k-point, searched from several starting structures in PBEsol, corrected for its size, and set against HSE06's band edges, with the energies of the states that are stable or nearly so from a larger supercell of 160 atoms", "program": "VASP 6.6.1, with our DFT code for the band edges and the permittivity, and pydefect 0.10.1 for the correction", "known_error": "This sort of defect wasn't checked systematically, but donors' levels deeper than 0.1 eV were 0.4 eV from measured ones on average, and anion vacancies' 0.6 eV; formation energies were 0.5 eV off for Schottky and Frenkel pairs, nearly all in halides, and a like calculation of neutral oxygen vacancies was 0.8 eV off; those tests had no larger supercell."}, "notes": ["The remaining notes are on the crystal's structure and ground state.", "The gap of an oxide of Zn, Cd, In or tetravalent Sn in r²SCAN is often half the real one."], "caution": "Some of these results are doubtful; see the notes after them.", "values": {"host_band_gap_eV": 2.6, "stable_charges": [4, 3], "further_charges_may_be_stable": true, "transition_levels": [{"charges": "+4/+3", "above_valence_band_eV": null, "below_conduction_band_eV": null}], "formation_energy_with_fermi_level_at_valence_band_top_eV": {"+4": -5.23, "+3": null}, "formation_energy_with_fermi_level_in_mid_gap_eV": null, "growth_for_these_energies": {"favours_the_defect": "most", "chemical_potentials_from_elements_at_0_K_eV": {"Si": -3.05, "O": -3.07}, "in_equilibrium_with": ["solid InO from Alexandria", "solid In₂Si₂O₇ from the Materials Project"]}}, "structure": {"cell": {"a": 10.158}, "sites": [["In", "8a", 0, 0, 0], ["In", "24d", 0.2839, 0, 0.25], ["O", "48e", 0.0954, 0.1402, 0.6321]], "relaxed_in": "r²SCAN", "starting_structure": "a measured one from the Crystallography Open Database"}, "ground_state": {"method": "r²SCAN", "program": "our DFT code", "energy_above_hull_meV_per_atom": 0, "magnetic_order": "none"}, "notes_on_the_results": {"notes": ["Charges from +4 to −2 were calculated, in a supercell of 80 atoms whose images lie 10.2 Å apart. There, at one mean-value k-point, away from Γ, VASP relaxed 60 defect structures with PBEsol, and then, with r²SCAN, the best at each charge that the defect held. A relaxation stops, often at its first step in the second functional, once it is predicted to gain under 4 meV more in the first or 8 meV in the second, and that gain is counted. One that runs out of steps may have up to 50 meV left. The size correction (after Kumagai and Oba) uses a static permittivity of 10.5.", "Aligned by the mean electrostatic potential, HSE06's valence-band top lies 0.72 eV below r²SCAN's, and its conduction-band bottom 0.21 eV above r²SCAN's, whose gap is 1.66 eV with the supercell's settings. Unless it is said below, a deep level stays put while those edges move, so its depth changes by that edge's shift.", "With r²SCAN, VASP also relaxed the states that are stable or nearly so in a larger supercell, of 160 atoms whose images lie 14.4 Å apart, and corrected them likewise. That changed their energies by +0.15 eV at +4. The results include those changes, while the structures and any other state's energy are the first cell's. Counting from the valence-band top, the first cell alone gave (+4/+3) not settled; (+3/+2) not settled; (+2/+1) not settled; (+1/0) not settled. A still larger cell might move the formation energy by up to as much again, either way.", "The level (+4/+3) isn't settled: at a charge of +3, no state was found that holds its electron, but with a calculated band mass of 0.21 free-electron masses that would be bound too tightly for a hydrogen-like model. It isn't known whether the defect can turn negative.", "At a charge of +4, it has 4 O at 1.62 to 1.66 Å, where O had 4 In at 2.14 to 2.23 Å (of which 4 In are now 2.84 to 4.77 Å away), and lies 2.7 Å off the site.", "These further numbers aren't settled. States at a charge of +3, +2 and 0 aren't counted, since some of the charge is in a band. If they are counted, then by r²SCAN's own states, at +4, +3, +2, +1, 0, −1 and −2, (+4/+3) lies 0.09 eV below the conduction-band bottom, (+3/+2) lies 0.32 eV inside the conduction band, (+1/0) lies 0.43 eV inside the conduction band and (+2/+1) lies 1.63 eV inside the conduction band. A carrier in a wide orbital is counted from its band edge there, and moves with it from r²SCAN to HSE06. The energy of so spread an electron depends on the cell. At its one k-point, the perfect crystal's lowest empty level lies 0.92 eV above the conduction-band bottom.", "Whether a charge more negative than +3 is stable isn't known, since that turns on an energy that this method can't give.", "These numbers aren't settled, and are only for information. With the Fermi level at the valence-band top, the formation energy came out at −2.88 eV or less at a charge of +3, −0.52 eV or less at +2, 1.98 eV or less at +1, 4.55 eV or less at 0 and 15.35 eV at −2. A bound isn't a run's energy, but that of the next charge with a weakly bound carrier added. In mid-gap the formation energy came out at −0.04 eV.", "O₂ is taken as no richer than at 1000 K and 1 bar, and all else is at 0 K. With the Fermi level less than 1.31 eV above the valence-band top its energy is below zero, so it would form until it had pushed the Fermi level back.", "The size correction reaches 3.0 eV in the first supercell, so the energy at a charge of +4 is less sure. No charge more positive than +4 was calculated, though it may reach one, so a level may be missing, and the formation energy too high. At a charge of +4 it has moved so far that it is really an interstitial beside a vacancy. Only the nearest neighbours are listed, so longer bonds may be left out. HSE06 often makes so wide a gap too narrow, by a few tenths of an eV or, in the widest, by over 2 eV, so levels may lie further from one edge or both than is given, and one just inside the true gap may be missed. The edges' error also passes into the formation energies of charged states, and of those with a shallow or localised carrier.", "This defect has settled charges or levels only in r²SCAN, so no other functional confirms them. The defect wasn't calculated in DD-RSH-CAM."]}, "run_times": {"this_property": ["Our DFT code, r²SCAN single point (40 atoms, 3×3×3 k-mesh): 7 s on 4 vCPUs (AMD EPYC).", "Our DFT code, HSE06 single point with band energies (40 atoms, 3×3×3 k-mesh, bands at 4 k-points): 1.7 min on 32 vCPUs (AMD EPYC).", "Our DFT code, r²SCAN single point with band energies (40 atoms, 32 k-points, bands at 4 k-points): 18 s on 4 vCPUs (AMD EPYC).", "Our DFT code, r²SCAN DFPT Γ-point phonons, permittivity and Born charges with their ground state (40 atoms, 3×3×3 k-mesh, further k-points of its own for the field's response): 2.6 min on 16 vCPUs (AMD EPYC).", "pydefect, finite-size charge corrections, 51 runs: 2 to 4 s each on 4 vCPUs, summing to 2.1 min.", "Its runs, timed or not, include those on the perfect crystal, and any on an element, but not those behind its hull of competing phases."]}}